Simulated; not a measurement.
{"formula": "CsIn2Sn2Br7", "space_group": "Imm2", "property": "refractive index and optical absorption", "method": {"name": "r²SCAN+rVV10 by independent particles, moved to HSE06's gap, without excitons, local fields, phonons or spin–orbit coupling", "program": "dft", "known_error": "In our tests on 54 crystals with direct gaps over 1.2 eV, it missed the refractive index measured below the gap by 3% on average, while Abbe numbers were about a quarter too high, and absorption near the edge was often only half the measured."}, "notes": ["The onsets share the error of HSE06's gap. In our tests on 31 oxides and halides of Zn, Cd, Ga, In, Ge, Sn or Sb, HSE06's gap was nearly always narrower than the measured one, by 0.55 eV on average.", "If this is a halide perovskite, its gap with the coupling is far too narrow: in our tests by 0.5 eV with germanium, and in static cubic cells by 1.1 to 2.1 with tin and 1.5 with lead.", "Coordinates of k are in the reciprocal axes of the conventional cell.", "The remaining notes are on the crystal's structure and ground state.", "The gap of a halide in r²SCAN+rVV10 is typically 25 to 35% too narrow, by our tests.", "With spin–orbit coupling a gap in r²SCAN+rVV10 is usually too narrow, so it needn't be nearer the real one than the gap without."], "caution": "Some of these results are doubtful; see the notes after them.", "structure": {"cell": {"a": 5.872, "b": 23.7, "c": 6.356}, "sites": [["Cs", "2a", 0, 0, 0], ["In", "4d", 0, 0.2842, 0.402], ["Sn", "4d", 0, 0.3825, 0.0128], ["Br", "2b", 0, 0.5, 0.1102], ["Br", "4d", 0, 0.1179, 0.5153], ["Br", "4d", 0, 0.2598, 0.8629], ["Br", "4d", 0, 0.4087, 0.6003]], "relaxed_in": "r²SCAN+rVV10", "starting_structure": "a calculated one from the Alexandria database"}, "values": {"refractive_index_at_long_wavelengths": 2.38, "electronic_permittivity": 5.65, "refractive_index_at_589_nm": 2.9, "refractive_index_at_589_nm_by_polarisation": {"along a": 2.92, "along b": 2.79, "along c": 2.98}, "birefringence_at_long_wavelengths": 0.149, "birefringence_at_589_nm": 0.191, "abbe_number": null, "onset_of_direct_absorption_at_1_per_μm_eV": 1.84, "onset_above_band_gap_eV": 0.0, "onset_of_direct_absorption_at_10_per_μm_eV": 2.3, "direct_absorption_at_589_nm_per_μm": 4.9, "efficiency_of_an_ideal_solar_cell_0.5_μm_thick_by_direct_absorption_percent": 25.8}, "ground_state": {"method": "r²SCAN+rVV10", "program": "dft", "energy_above_hull_meV_per_atom": 75, "magnetic_order": "none"}, "notes_on_the_results": {"notes": ["Every transition is moved up by 0.30 eV, which makes the least direct gap 1.84 eV, as in HSE06. That is also its band gap.", "The transition across r²SCAN+rVV10's least direct gap, at the zone-boundary point k = (0.5, 0.5, 0.5), is allowed: its Kane energy 2|p|²/m is 1.28 eV, as a mean over polarisations (3.7 along a, 0.14 along b and 0.00 along c).", "Some polarisation reaches 1 per μm at 1.84 eV, and at 2.02 eV all of them do, a spread of 0.19 eV. By axis, it is first reached at 1.84 eV along a, 2.02 eV along b and 1.96 eV along c.", "Up to 9 eV, the mean ε₂, smoothed by 0.1 eV, has peaks of 5.4 at 3.2 eV and 5.4 at 4.7 eV.", "Light of 589 nm lies above the direct gap, so the index there is the real part of a complex one, which we haven't tested and which can change fast with the wavelength. The mean index doesn't rise from 656 nm to 486, where it is 2.81 and 2.78, so it has no Abbe number.", "Sunlight (AM1.5G) offers 18.7 mA/cm² above the band gap of 1.84 eV, of which a film 500 nm thick on a mirror, with no reflection at its front, absorbs 18.2. With only the radiative loss of a perfect absorber with that gap, a film's efficiency would be 25.8%.", "Spin–orbit coupling, which is left out, narrows the least direct gap by 0.16 eV, and may move the onsets by as much. The absorption at 589 nm could then be much stronger."]}, "run_times": {"this_property": ["HSE06 single point with band energies (12 atoms, 25 k-points, bands at 4 k-points): 21 s on 16 vCPUs (AMD EPYC).", "r²SCAN+rVV10 single point with independent-particle optics (12 atoms, 48 k-points, 24-point k-mesh for the optics, 131 bands, k·p interpolation between the k-points): 2.4 min on 4 vCPUs (Intel Xeon).", "r²SCAN+rVV10 single point with independent-particle optics (12 atoms, 48 k-points, 1 k-point for the optics, 26 empty bands): 91 s on 4 vCPUs (Intel Xeon).", "Together these used 21 vCPU-minutes."]}}